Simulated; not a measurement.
{"title": "Sc dissolved in ZrB₂", "series": ["Guests in ZrB₂, on the Zr site", "Sc in conducting borides, oxides and phosphides, on a metal's site"], "method": "Plane-wave PAW DFT in our DFT code, in a neutral periodic cell of the ideal crystal, of fixed size, at 0 K, with no zero-point energy or spin–orbit coupling. The learned potential PET-OMat-S 1.0 proposed starting structures, and gives none of the values. r²SCAN relaxed them with quicker settings: a 2×2×2 k-mesh, a smearing of 0.2 eV, coarser grids, larger cores for a host's late metals, and plane waves that fade out around 390 eV. r²SCAN's energies are single points at those structures, on a 5×5×5 mesh (interpolated from a coarser one) with that cutoff at 390 eV and a search for lower electronic and magnetic states, and are extrapolated from a smearing of 0.1 eV to none. PBEsol, RPBE and optB86b-vdW gave single points on the coarse mesh, with spin only where r²SCAN has moments and with those structures stretched to each one's own lattice, and take r²SCAN's correction for the mesh.", "definitions": "A solution energy is that of putting one guest atom in the crystal, and is positive where that costs energy. The guest comes from hexagonal close-packed Sc. A removed host atom goes to a reservoir at either of two limits. Each is where the host meets that pure element (hexagonal close-packed Zr; α-rhombohedral B) or, if that comes first, where the other element's vacancies cost nothing. Each method has its own limits, which are named as in r²SCAN. These are outer bounds, which ignore antisites, the host's other compounds and any that the guest would form. A relaxation volume is by how much the defect would swell the crystal at a fixed shape (which the bulk modulus also assumes), from the cell's pressure. The strain energy is roughly what that swelling would take off the solution energy, and hasn't been taken off. A route's highest saddle includes the making of any vacancy, and so is its activation energy in equilibrium, along its easiest direction. Routes and sites that aren't listed aren't compared, and may be lower.", "known_errors": "These solution energies haven't been checked against measurements. In compounds, activation energies were on average 51% off the measured ones, and 9 of 10 were too high. That misses our mark for the values. In tests, a final mesh 1.6 times as dense moved 9 solution energies by 0.03 eV on average (0.9% of their size, and 0.06 eV at most). Cells of twice the size moved 15 solution energies by 0.05 eV on average (1.4% of their size, and 0.19 eV at most). VASP in our DFT code's place moved 9 solution energies by 0.01 eV on average (0.3% of their size, and 0.03 eV at most).", "doubts": ["Some of these results are doubtful; see the notes after them."], "host": {"name": "ZrB₂", "structure": "AlB₂ type", "space_group": "P6/mmm (191)", "r²SCAN lattice constants, Å": [3.168, 3.168, 3.551], "r²SCAN bulk modulus, GPa": 243, "supercell": "192 sites, at least 12.67 Å from their images", "formation energy, eV per atom": {"r²SCAN": -1.07, "PBEsol": -1.08, "RPBE": -1.0, "optB86b-vdW": -1.05}, "r²SCAN mean Bader charges, e": {"Zr": 1.65, "B": -0.83}, "r²SCAN chemical potentials, in eV from the pure elements'": {"Zr-rich": {"Zr": 0.0, "B": -1.6}, "B-rich": {"Zr": -3.2, "B": 0.0}}}, "sites": {"on the Zr site": {"solution energy, eV": {"against pure Zr": {"r²SCAN": 0.02, "PBEsol": 0.14, "RPBE": 0.15, "optB86b-vdW": 0.05}, "Zr-rich": {"r²SCAN": 0.02, "PBEsol": 0.14, "RPBE": 0.15, "optB86b-vdW": 0.05}, "B-rich": {"r²SCAN": -3.18, "PBEsol": -3.1, "RPBE": -2.84, "optB86b-vdW": -3.1}}, "agreement": "r²SCAN, PBEsol, RPBE and optB86b-vdW put its value against pure Zr from 0.02 to 0.15 eV.", "in r²SCAN": {"guest's nearest atoms' distances, Å": {"B": [2.54, 2.54, 2.54, 2.54, 2.54, 2.54, 2.54, 2.54, 2.54, 2.54, 2.54, 2.54], "Zr": [3.16, 3.16, 3.16, 3.16, 3.16, 3.16]}, "guest's Bader charge, e": 1.56, "guest's Bader volume, Å³": 9.2, "guest's moment, μB": 0.0, "relaxation volume, Å³": -1.0, "those distances in the perfect crystal, Å": {"B": [2.55, 2.55, 2.55, 2.55, 2.55, 2.55, 2.55, 2.55, 2.55, 2.55, 2.55, 2.55], "Zr": [3.17, 3.17, 3.17, 3.17, 3.17, 3.17]}, "guest's distance from the site, Å": 0.0, "largest move of a host atom, Å": 0.01, "strain energy of the fixed cell, eV": 0.0, "atoms around the guest (x y z from it, Å)": "B 1.58 0.91 1.77; B 1.58 -0.91 1.76; B 1.58 0.91 -1.77; B 0.00 1.82 -1.77; B 1.58 -0.91 -1.76; B 0.00 1.82 1.77; B -1.58 0.91 -1.76; B -1.58 -0.91 1.77; B -1.58 0.91 1.77; B -1.58 -0.91 -1.77; B 0.00 -1.82 1.77; B 0.00 -1.82 -1.77; Zr 1.58 2.74 0.00; Zr -1.58 -2.74 0.00; Zr 3.16 0.00 0.00; Zr 1.58 -2.74 0.00; Zr -1.58 2.74 0.00; Zr -3.16 0.00 0.00"}}}, "compared": {"Zr-rich": {"each route's highest saddle over the guest on its lowest site, eV": {"by Zr vacancies": {"r²SCAN": 11.3, "PBEsol": 11.91, "RPBE": 10.91, "optB86b-vdW": 11.41}}}, "B-rich": {"each route's highest saddle over the guest on its lowest site, eV": {"by Zr vacancies": {"r²SCAN": 8.1, "PBEsol": 8.67, "RPBE": 7.92, "optB86b-vdW": 8.25}}}}, "notes_on_the_results": {"doubts": ["The route by Zr vacancies has doubts, which its own record lists."]}, "run_times": ["r²SCAN relaxation of the perfect supercell, in our DFT code (192 atoms): 78 s on 16 vCPUs (AMD EPYC).", "r²SCAN single points at the full cutoff, on the fine mesh with a search for lower electronic states, and on the coarse mesh, in our DFT code (192 atoms): 706 s on 16 vCPUs (Intel Xeon).", "single points in PBEsol, RPBE, optB86b-vdW, in our DFT code (192 atoms): 275 s on 8 vCPUs (AMD EPYC).", "relaxations of a reference crystal or molecule in each functional, in our DFT code, 8 runs (2 to 36 atoms): 6 to 49 s each on 8 vCPUs (AMD EPYC).", "a search for single sites' forms with the learned potential PET-OMat-S 1.0, which only proposes structures (192 atoms): 78 s on 4 vCPUs (Intel Xeon).", "r²SCAN relaxations of one site, in our DFT code (192 atoms): 114 s on 8 vCPUs (AMD EPYC 9755).", "r²SCAN single points at the full cutoff, on the fine mesh with a search for lower electronic states, and on the coarse mesh, in our DFT code (192 atoms): 29 s on one H100.", "single points in PBEsol, RPBE, optB86b-vdW, in our DFT code (192 atoms): 11 s on one H100."]}